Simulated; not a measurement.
{"property": "hyperfine couplings of a paramagnetic defect, as ESR and ENDOR would see them", "host": "monoclinic ZrO₂", "formula": "ZrO2", "defect": "Ge on a site of Zr next to Si on a site of Zr", "symbol": "Ge_Zr–Si_Zr", "charge": -1, "spin_S": "1/2", "method": "Every coupling is calculated by DFT, and not measured, in the plane-wave PAW program VASP 6.6.1 (a patched build), with the tensors as in Szász, Hornos, Marsman and Gali (Phys. Rev. B 88, 075202). Each is under its method's name: the screened hybrid HSE06; DD-PBE0, an unscreened hybrid with a share of 1/ε∞ = 0.206 of exact exchange (with ε∞ from r²SCAN in our DFT code); the meta-GGA r²SCAN; or the GGA PBEsol. With less exact exchange a trapped carrier tends to spread further. The cell has 144 sites, on r²SCAN's lattice from our DFT code, with the Γ point alone, a cutoff of 400 eV and the PAW files Ge_d_GW, O, Si_GW and Zr_sv_GW. The starting structure and the spin came from an earlier search over sites, shapes and spins, in r²SCAN and HSE06 in our DFT code. HSE06 relaxed it at that spin, aiming at forces under 0.05 eV/Å. Each method was then made self-consistent at that one structure and spin, from HSE06's orbitals. The contact term includes VASP's perturbative term for the core's polarisation at O, which VASP finds with a GGA's potential in every method. It leaves out the frozen core's polarisation at Ge, Si and Zr. The calculation is scalar-relativistic, with no spin–orbit coupling, and so has no g shift and no orbital term. It has no vibrations either. Nuclear spins, moments and abundances are from EasySpin's table, after Stone (IAEA INDC(NDS)-0658 and 0650).", "lab_check": "For nuclei other than transition-metal guests' own, the method passed its check against 73 measured couplings of 45 centres: HSE06's median error in a coupling's size was 7%, with 65 within 30%. DD-PBE0's was 7%, r²SCAN's 10% and PBEsol's 19%. HSE06's median error in 16 measured quadrupole couplings' sizes was 8%, and 58 of 71 centres had the point group of their source's model. Signs weren't checked, and many of the measured values were read from abstracts or from others' tables. Another 8 measured centres have no finished calculation.", "known_error": "In tests in HSE06 on a few centres, the largest coupling of the atom with the most spin changed by up to 7% in a cell twice as large (5 centres, in SiC, AlN, Si₃N₄ and HfO₂), by up to 3% with a higher cutoff and finer grids (9 centres), and by under 1% when relaxed further (10). In the first two of those tests, weaker couplings changed by up to 11% and 6%. All of those were at the Γ point. For five more centres in smaller cells of InGaZnO₄, In₂O₃ and ZnO, three of them at a mean-value point, the higher cutoff and finer grids changed none by over 4%. In narrower gaps the spin reaches further, and the errors are larger: for Se⁺ in Si, in PBEsol, 512 sites on a mesh changed the nearest Si's coupling by about 20%, and a weaker one by over a factor of two. Each PAW file was tested on a few small radicals or free ions, against all-electron X2C in PySCF in the same functional, with the coupling's operator by our own code. Each isotope below has VASP's error in a for the worst test with s-like spin, and for the worst with pure p or d spin, whose a comes from polarisation alone, where there was such a test. Those errors are percentages of the all-electron HSE06 value, and a positive one lies on the side away from zero. With p or d spin, much of r²SCAN's and PBEsol's difference from HSE06 in a is this error in the core's treatment, so b and the atoms' spins compare the functionals more fairly. The field gradients weren't tested in that way. Quadrupole couplings of B, Zn, Ga, Ge and In may be somewhat off. Searching 61 defects again, with three times the random moves, found a lower state at 7 of their 183 stable charges (4%).", "definitions": "Couplings are for H = S·A·I, with the state's whole spin S, and include the sign of the isotope's magnetic moment. The isotropic part a is the contact term. The axial part b is half of the dipolar principal value of largest size, so an axial tensor has a + 2b along its axis and a − b across it. At g = 2, 28.0 MHz splits a line by 1 mT. Vzz is the electric field gradient's principal value of largest size, and η is |Vxx − Vyy|/|Vzz|. In the methods other than HSE06, b and Vzz are from the principal values whose axes lie nearest to HSE06's. An atom's spin is the net spin, in electrons, of all the space that is nearer to it than to any other atom, so a vacancy's is shared among its neighbours. The parts by angular momentum are those within its PAW sphere, which misses much of a diffuse orbital and can take in some of a neighbour's. Places are in Å from the defect's middle. They and the axes are in the Cartesian frame of the primitive cell below. A small v is a vacancy.", "notes": ["In the search this charge was never the lowest, at any Fermi level in the gap, so it would be seen only out of equilibrium, as after light or irradiation.", "A small a of Zr is rough, and wasn't used in finding the point group. The couplings were calculated with VASP's fine grid doubled. "], "structure_in_HSE06": {"in_words": "One Ge lies 0.41 Å from a 7-fold site of Zr, with 4 O at 1.82 to 2.36 Å. One Si lies 0.54 Å from a 7-fold site of Zr, with 4 O at 1.65 to 1.71 Å. Those two atoms are 3.95 Å apart.", "atoms_as_element_x_y_z_spin": ["Ge -0.13 -1.55 1.22 0.48", "Si 0.13 1.55 -1.22 0.00", "O -1.14 0.52 -1.47 0.00", "O -0.46 2.91 -0.47 0.00", "O 1.22 0.69 -0.31 0.02", "O 0.04 2.12 -2.83 0.00", "O -0.93 -2.94 2.09 0.06", "O -1.59 -0.42 1.10 0.08", "O -0.60 -2.13 -0.50 0.06", "O 1.79 -2.59 0.31 0.10", "O 0.96 0.14 2.82 0.09", "O 1.47 -2.62 3.15 0.02", "O 1.92 -0.11 -2.64 0.00", "O 2.43 2.84 -2.34 0.00", "O 1.98 2.93 0.64 0.00", "Zr -1.82 1.14 -3.47 0.00"]}, "spin_on_all_atoms_by_element": {"HSE06": {"Ge": 0.48, "O": 0.48, "Si": 0.0, "Zr": 0.04}, "DD-PBE0": {"Ge": 0.47, "O": 0.49, "Si": 0.0, "Zr": 0.04}, "r²SCAN": {"Ge": 0.47, "O": 0.49, "Si": 0.0, "Zr": 0.04}, "PBEsol": {"Ge": 0.42, "O": 0.51, "Si": 0.0, "Zr": 0.06}}, "isotopes": {"⁷³Ge": {"I": "9/2", "γ/2π_MHz/T": -1.49, "Q_barn": -0.19, "natural_abundance_percent": 7.73, "tests_on_radicals": {"with s-like spin": {"all_electron_a_in_HSE06_MHz": -209, "VASP's_error_percent": {"HSE06": -3, "r²SCAN": -4, "PBEsol": 0}}, "with pure p spin": {"all_electron_a_in_HSE06_MHz": -60.2, "VASP's_error_percent": {"HSE06": -12, "r²SCAN": -18, "PBEsol": 1}}, "VASP's_error_in_b_in_HSE06_percent": -1}}, "²⁹Si": {"I": "1/2", "γ/2π_MHz/T": -8.465, "natural_abundance_percent": 4.6832, "tests_on_radicals": {"with s-like spin": {"all_electron_a_in_HSE06_MHz": -416, "VASP's_error_percent": {"HSE06": 1, "r²SCAN": -5, "PBEsol": 2}}, "with pure p spin": {"all_electron_a_in_HSE06_MHz": -145, "VASP's_error_percent": {"HSE06": 3, "r²SCAN": -15, "PBEsol": 8}}, "VASP's_error_in_b_in_HSE06_percent": -1}}, "¹⁷O": {"I": "5/2", "γ/2π_MHz/T": -5.774, "Q_barn": -0.0256, "natural_abundance_percent": 0.038, "tests_on_radicals": {"with s-like spin": {"all_electron_a_in_HSE06_MHz": -275, "VASP's_error_percent": {"HSE06": 3, "r²SCAN": 15, "PBEsol": 6}}, "with pure p spin": {"all_electron_a_in_HSE06_MHz": -58.8, "VASP's_error_percent": {"HSE06": 5, "r²SCAN": 69, "PBEsol": 19}}, "VASP's_error_in_b_in_HSE06_percent": 2}}, "⁹¹Zr": {"I": "5/2", "γ/2π_MHz/T": -3.975, "Q_barn": -0.176, "natural_abundance_percent": 11.22, "tests_on_radicals": {"with pure d spin": {"all_electron_a_in_HSE06_MHz": 241, "VASP's_error_percent": {"HSE06": 16, "r²SCAN": 58}}, "with s-like spin": {"all_electron_a_in_HSE06_MHz": -255, "VASP's_error_percent": {"HSE06": -12, "r²SCAN": -9, "PBEsol": -10}}, "VASP's_error_in_b_in_HSE06_percent": 0}}}, "about_the_shells": "No symmetry was imposed on the runs. The approximate point group has those of the crystal's operations that keep the nearby atoms within 0.07 Å (0.2 Å in a flexible network, if its bonds match), and the main spins and their couplings within 15%, in HSE06 or on a mesh if one was run. Spins and tensors are averaged over it, since the supercell and its k-point often have less symmetry than the defect. Where they split like nuclei by more than that, the group found is too low. A shell is the nuclei of one element that lie about as far from the defect's middle and whose principal values match within about 5% of the largest, by symmetry or by chance. Its values are their mean, and its place, neighbours and axis are those of one of them. Only the defect's own atoms, those with the most spin and the most strongly coupled are given, and none that lies nearly as close to the defect's image in the next cell. The values are for one frozen structure, whose spin can be gathered on fewer atoms than ESR finds. A real centre that hops or tunnels between like distortions shows their average, and one on another of the host's sites may differ.", "approximate_point_group": "C1", "shells": [{"nucleus": "⁷³Ge", "count": 1, "role": "the defect's own and the one with the most spin in HSE06", "place_Å": "-0.13 -1.55 1.22", "neighbours": "3 O at 1.82 to 1.87 Å", "spin_on_each_atom": {"HSE06": 0.485, "DD-PBE0": 0.474, "r²SCAN": 0.47, "PBEsol": 0.422}, "spin_in_its_sphere_in_HSE06": {"s": 0.28, "p": 0.14, "d": -0.001}, "isotropic_a_MHz": {"HSE06": -1005, "DD-PBE0": -991, "r²SCAN": -966, "PBEsol": -893}, "axial_b_MHz": {"HSE06": -15.6, "DD-PBE0": -15.2, "r²SCAN": -15.1, "PBEsol": -12.7}, "principal_values_in_HSE06_MHz": [-1037, -990, -989], "axis_of_b_in_HSE06": "0.88 0.40 0.24", "quadrupole_coupling_eQVzz/h_MHz": {"HSE06": 34.4, "DD-PBE0": 33.1, "r²SCAN": 34.3, "PBEsol": 27.2}, "η_in_HSE06": 0.49}, {"nucleus": "²⁹Si", "count": 1, "role": "the defect's own", "place_Å": "0.13 1.55 -1.22", "from_the_nearest_atom_with_the_most_spin_Å": 3.95, "neighbours": "4 O at 1.65 to 1.71 Å", "spin_on_each_atom": {"HSE06": 0.001, "DD-PBE0": 0.002, "r²SCAN": 0.002, "PBEsol": 0.002}, "spin_in_its_sphere_in_HSE06": {"p": 0.001}, "isotropic_a_MHz": {"HSE06": -2.75, "DD-PBE0": -2.87, "r²SCAN": -3.06, "PBEsol": -3.59}, "axial_b_MHz": {"HSE06": 0.22, "DD-PBE0": 0.23, "r²SCAN": 0.23, "PBEsol": 0.23}, "principal_values_in_HSE06_MHz": [-3.03, -2.91, -2.3], "axis_of_b_in_HSE06": "-0.10 0.65 0.75"}, {"nucleus": "¹⁷O", "count": 1, "place_Å": "0.96 0.14 2.82", "from_the_nearest_atom_with_the_most_spin_Å": 2.57, "neighbours": "3 Zr at 2.12 to 2.19 Å", "spin_on_each_atom": {"HSE06": 0.093, "DD-PBE0": 0.094, "r²SCAN": 0.096, "PBEsol": 0.097}, "spin_in_its_sphere_in_HSE06": {"s": 0.009, "p": 0.065}, "isotropic_a_MHz": {"HSE06": -72.8, "DD-PBE0": -71.1, "r²SCAN": -76.8, "PBEsol": -61.7}, "core's_part_of_a_in_HSE06_MHz": 9.95, "axial_b_MHz": {"HSE06": -12.8, "DD-PBE0": -13.0, "r²SCAN": -13.5, "PBEsol": -12.8}, "principal_values_in_HSE06_MHz": [-98.5, -60.1, -59.8], "axis_of_b_in_HSE06": "0.36 0.64 0.68", "quadrupole_coupling_eQVzz/h_MHz": {"HSE06": -0.54, "DD-PBE0": -0.57, "r²SCAN": -0.62, "PBEsol": -0.81}, "η_in_HSE06": 0.3}, {"nucleus": "¹⁷O", "count": 1, "place_Å": "1.79 -2.59 0.31", "from_the_nearest_atom_with_the_most_spin_Å": 2.36, "neighbours": "3 Zr at 2.15 to 2.29 Å and 1 Ge at 2.36 Å", "spin_on_each_atom": {"HSE06": 0.098, "DD-PBE0": 0.099, "r²SCAN": 0.099, "PBEsol": 0.098}, "spin_in_its_sphere_in_HSE06": {"s": 0.007, "p": 0.071}, "isotropic_a_MHz": {"HSE06": -57.1, "DD-PBE0": -55.2, "r²SCAN": -60.2, "PBEsol": -45.5}, "core's_part_of_a_in_HSE06_MHz": 11.3, "axial_b_MHz": {"HSE06": -14.2, "DD-PBE0": -14.2, "r²SCAN": -14.3, "PBEsol": -13.2}, "principal_values_in_HSE06_MHz": [-85.4, -43.0, -42.9], "axis_of_b_in_HSE06": "-0.58 0.62 0.53", "quadrupole_coupling_eQVzz/h_MHz": {"HSE06": 1.03, "DD-PBE0": 1.03, "r²SCAN": 1.05, "PBEsol": 1.05}, "η_in_HSE06": 0.71}, {"nucleus": "¹⁷O", "count": 1, "place_Å": "-1.59 -0.42 1.10", "from_the_nearest_atom_with_the_most_spin_Å": 1.85, "neighbours": "1 Ge at 1.85 Å and 2 Zr at 2.07 to 2.17 Å", "spin_on_each_atom": {"HSE06": 0.085, "DD-PBE0": 0.086, "r²SCAN": 0.085, "PBEsol": 0.086}, "spin_in_its_sphere_in_HSE06": {"s": 0.006, "p": 0.07}, "isotropic_a_MHz": {"HSE06": -52.8, "DD-PBE0": -51.7, "r²SCAN": -53.6, "PBEsol": -45.9}, "core's_part_of_a_in_HSE06_MHz": 11.3, "axial_b_MHz": {"HSE06": -14.5, "DD-PBE0": -14.6, "r²SCAN": -14.6, "PBEsol": -13.8}, "principal_values_in_HSE06_MHz": [-81.8, -38.4, -38.2], "axis_of_b_in_HSE06": "0.95 -0.21 0.25", "quadrupole_coupling_eQVzz/h_MHz": {"HSE06": -3.79, "DD-PBE0": -3.75, "r²SCAN": -3.6, "PBEsol": -3.51}, "η_in_HSE06": 0.35}, {"nucleus": "¹⁷O", "count": 1, "place_Å": "-0.93 -2.94 2.09", "from_the_nearest_atom_with_the_most_spin_Å": 1.82, "neighbours": "1 Ge at 1.82 Å and 2 Zr at 2.11 to 2.18 Å", "spin_on_each_atom": {"HSE06": 0.062, "DD-PBE0": 0.063, "r²SCAN": 0.06, "PBEsol": 0.062}, "spin_in_its_sphere_in_HSE06": {"s": 0.006, "p": 0.05}, "isotropic_a_MHz": {"HSE06": -47.0, "DD-PBE0": -46.6, "r²SCAN": -46.5, "PBEsol": -43.7}, "core's_part_of_a_in_HSE06_MHz": 7.82, "axial_b_MHz": {"HSE06": -10.5, "DD-PBE0": -10.6, "r²SCAN": -10.3, "PBEsol": -9.81}, "principal_values_in_HSE06_MHz": [-68.1, -36.8, -36.3], "axis_of_b_in_HSE06": "0.61 0.76 -0.25", "quadrupole_coupling_eQVzz/h_MHz": {"HSE06": -4.85, "DD-PBE0": -4.8, "r²SCAN": -4.67, "PBEsol": -4.55}, "η_in_HSE06": 0.33}, {"nucleus": "¹⁷O", "count": 1, "place_Å": "-0.60 -2.13 -0.50", "from_the_nearest_atom_with_the_most_spin_Å": 1.87, "neighbours": "1 Ge at 1.87 Å and 2 Zr at 2.09 to 2.13 Å", "spin_on_each_atom": {"HSE06": 0.056, "DD-PBE0": 0.057, "r²SCAN": 0.055, "PBEsol": 0.058}, "spin_in_its_sphere_in_HSE06": {"s": 0.002, "p": 0.046}, "isotropic_a_MHz": {"HSE06": -18.8, "DD-PBE0": -18.3, "r²SCAN": -19.3, "PBEsol": -15.5}, "core's_part_of_a_in_HSE06_MHz": 7.67, "axial_b_MHz": {"HSE06": -9.77, "DD-PBE0": -9.84, "r²SCAN": -9.62, "PBEsol": -9.34}, "principal_values_in_HSE06_MHz": [-38.3, -9.13, -8.86], "axis_of_b_in_HSE06": "0.53 0.40 0.74", "quadrupole_coupling_eQVzz/h_MHz": {"HSE06": -2.89, "DD-PBE0": -2.87, "r²SCAN": -2.78, "PBEsol": -2.73}, "η_in_HSE06": 0.67}, {"nucleus": "⁹¹Zr", "count": 1, "place_Å": "-2.68 -4.08 1.81", "from_the_nearest_atom_with_the_most_spin_Å": 3.64, "neighbours": "7 O at 2.05 to 2.27 Å", "spin_on_each_atom": {"HSE06": 0.009, "DD-PBE0": 0.009, "r²SCAN": 0.009, "PBEsol": 0.011}, "spin_in_its_sphere_in_HSE06": {"s": 0.002, "p": 0.001, "d": 0.007}, "isotropic_a_MHz": {"HSE06": -5.3, "DD-PBE0": -5.12, "r²SCAN": -4.53, "PBEsol": -4.64}, "axial_b_MHz": {"HSE06": -1.17, "DD-PBE0": -1.2, "r²SCAN": -1.14, "PBEsol": -1.3}, "principal_values_in_HSE06_MHz": [-7.65, -4.35, -3.9], "axis_of_b_in_HSE06": "0.85 0.49 0.20", "quadrupole_coupling_eQVzz/h_MHz": {"HSE06": -20.3, "DD-PBE0": -20.2, "r²SCAN": -20.1, "PBEsol": -19.8}, "η_in_HSE06": 0.56}], "agreement_between_methods": {"about": "Each is against HSE06. The overlap is 1 − Σ|s − s′|/Σ(|s| + |s′|) over all atoms, and is 1 where their spins are the same. The counts and the mean are over the shells above that have a principal value of 5 MHz or more in HSE06, and the mean is of the changes' sizes, in the principal value whose axis lies nearest to that of HSE06's largest. DD-PBE0 has nearly HSE06's share of exact exchange in this host, so their agreement is little test.", "DD-PBE0": {"overlap_of_the_atoms'_spins": 0.99, "shells_with_the_same_sign_of_a": "7 of 7", "same_strongest_shell": true, "mean_change_in_the_largest_principal_value_percent": 1}, "r²SCAN": {"overlap_of_the_atoms'_spins": 0.98, "shells_with_the_same_sign_of_a": "7 of 7", "same_strongest_shell": true, "mean_change_in_the_largest_principal_value_percent": 4}, "PBEsol": {"overlap_of_the_atoms'_spins": 0.94, "shells_with_the_same_sign_of_a": "7 of 7", "same_strongest_shell": true, "mean_change_in_the_largest_principal_value_percent": 10}}, "host_crystal": {"space_group": "P2_1/c", "primitive_cell_Å": ["5.1534 0.0000 -0.0098", "0.0000 5.2249 0.0000", "-0.8617 0.0000 5.2606"], "supercell_matrix": [[-1, -2, -1], [1, -2, 1], [-2, 1, 1]], "nearest_image_Å": 12.5}, "run_times": ["a rough start in PBEsol or PBEsol+U, an HSE06 relaxation, and the couplings in HSE06 and then in the three other methods, in VASP (144 atoms): 9,129 s on 16 vCPUs (Intel Xeon)."]}